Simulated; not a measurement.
{"fragment": "Al(C2H5)", "formula": "AlC2H5", "face": "Al₃Ti(110)", "about": "Part of a network of reactions for the thermal atomic layer deposition of Al3Ti on itself. The slab was cut from the crystal at rev-vdW-DF2's lattice (a = 3.833, c = 8.610 Å), and is 8.1 Å thick, with its lowest 57% of atoms held and Al outermost. In rev-vdW-DF2 it had the lowest surface energy of 23 endings of 9 low-index faces that aren't polar, each in its smallest cell, at chemical potentials midway between those of the film's equilibria with its two neighbouring solids. In rev-vdW-DF2's tests of this slab with Cl, CO and an adatom, a finer k-mesh than the energies' moved an energy of adsorption by up to 0.03 eV (1.9%), a wider cell (where the site was the same) by 0.007 eV (0.5%), and more held layers by 0.07 eV (4.5%), where the percentages are of those energies' mean size.", "method": "Plane-wave PAW DFT. rev-vdW-DF2 made the structures and vibrations, from starts that learned potentials proposed, and r²SCAN+rVV10, optB88-vdW and RPBE are single points on those structures. optB88-vdW is close kin to rev-vdW-DF2, so their agreement shows little, and RPBE has no dispersion, so it binds large fragments too weakly. A star marks what is adsorbed. Each fragment is alone in its cell on a clean face, where a film that grows is crowded and rough. Energies are electronic, with no zero-point energy unless they say so. The slab is Al66Ti18, with its lowest 48 atoms held, in a cell of 1.40 nm² by 25 Å, with a dipole correction. Its k-mesh is 2×2 shifted for structures and 3×3 shifted for energies, which are extrapolated from a Gaussian smearing of 0.2 eV. Each energy had a search for lower electronic states. rev-vdW-DF2's also tested for a magnet, and the other methods have spin only where it found one. Free molecules and solids were relaxed in rev-vdW-DF2 too, in cells and meshes of their own, and each method has one cutoff for them and the slab. Atoms count as bonded within 1.22 times the sum of their covalent radii plus 0.1 Å, and hollows of different stacking aren't told apart. Wavenumbers are with the slab held still, so by the reduced mass the stretch of a bond to one of its atoms is too low, by up to about half where that atom is much the lighter.", "search": "The learned potential PET-MAD relaxed 112 starts, which were made by docking it at random sites. It then tried 64 changes to the lowest. Another learned potential relaxed 144 more starts. DFT relaxed 5 of the proposed structures.", "known_errors": ["Against 9 binding energies of H, O and small molecules on Ru, Rh and Ir, derived from measurements, the mean absolute error was 0.33 eV (29% of the mean size) in rev-vdW-DF2, 0.49 (43%) in r²SCAN+rVV10, 0.33 (29%) in optB88-vdW and 0.29 (25%) in RPBE. In rev-vdW-DF2, all of them were too strong. RPBE's error is mostly that of NH₃ and two alkanes, which it binds too weakly or not at all. In rev-vdW-DF2, 7 differences between them of over 0.2 eV (0.61 on average) were 25% off, and 100% had the right sign. So rev-vdW-DF2 missed our pass mark (0.2 eV and 25%, with differences under 50% off and 85% right in sign). Trends between faces are barely tested. No measured case had a halogen, a precursor or a large ligand, or was on Mo or a compound.", "In all 26 whole reactions that were checked against tabulated enthalpies (of metal halides, carbonyls and RuO₄), all four methods put the way from the gaseous precursor to the film too far uphill, by a mean 1.6 to 1.9 eV a molecule (47% to 57% of the mean size). Their spread doesn't show this error, and how it's shared among the steps is unknown.", "A random 75 early fragments were searched again, about three times as hard and from another seed. In rev-vdW-DF2 that found a state over 0.1 eV lower (3% of a mean formation energy) in 6 of them, by at most 0.8 eV. The larger ones among them had had about 50 to 65 starts on PET-MAD, where later ones have 112."], "formation_energy_eV": {"reaction": "Al(solid) + 2 CH4(g) → Al(C2H5)* + 1.5 H2(g)", "rev-vdW-DF2": 0.74, "r²SCAN+rVV10": 0.84, "optB88-vdW": 0.67, "RPBE": 1.18, "range": "0.51 eV, 59% of their mean size (0.17 eV without RPBE)", "signs": "agree"}, "in_rev-vdW-DF2": {"bonded": "Al to 4 Al and 1 Ti", "bonds_to_the_slab_Å": {"Al1–Ti(s)": [2.57], "Al1–Al(s)": [2.91, 2.91, 2.92, 2.92]}, "own_bonds_Å": {"Al1–C2": 1.98, "C2–H3": 1.1, "C2–H4": 1.1, "C2–C5": 1.54, "C5–H6": 1.1, "C5–H7": 1.1, "C5–H8": 1.1}, "bader_charge_e": -0.06, "bader_charges_e": {"Al1": 0.64, "C2": -0.68, "H3": -0.01, "H4": -0.01, "C5": 0.03, "H6": -0.01, "H7": -0.02, "H8": -0.02}, "work_function_eV": {"clean": 4.3, "with_it": 4.13}, "d_band_centre_of_the_bonded_atoms_when_clean_eV": 1.23, "largest_move_of_a_slab_atom_Å": 0.07, "wavenumbers_cm-1": "10i 46 53 105 122 189 218 275 574 587 895 930 978 1162 1209 1364 1390 1440 1452 2916 2921 2950 2978 2982", "poses_and_their_eV_above_it_on_the_structures_mesh": [["Al to 4 Al and 1 Ti", 0.0], ["Al to 5 Al", 0.05]], "structure_Å": "Al1 0.00 0.00 1.29; C2 0.00 0.10 3.26; H3 0.88 -0.46 3.63; H4 -0.88 -0.45 3.63; C5 0.02 1.54 3.82; H6 0.02 1.55 4.92; H7 0.91 2.10 3.48; H8 -0.86 2.11 3.49; Ti(s) 0.00 0.01 -1.29; Al(s) -1.40 -2.20 -0.01; Al(s) 1.40 2.20 -0.02; Al(s) 1.39 -2.19 -0.02; Al(s) -1.39 2.20 -0.02"}, "run_times": ["a search for a fragment's poses with the learned potential PET-MAD (92 atoms): 534 s on 16 vCPUs (Intel Xeon).", "relaxations with a learned potential, and not DFT (92 atoms): 35 s on one shared H100.", "rev-vdW-DF2 relaxation of a slab, 6 runs (84 to 92 atoms): 22 to 263 s each on 16 vCPUs (AMD EPYC, Intel Xeon).", "rev-vdW-DF2 single point on a slab, with a search for lower electronic states, 4 runs (84 to 92 atoms): 16 to 559 s each on 16 vCPUs (AMD EPYC, Intel Xeon).", "r²SCAN+rVV10 single point on a slab, with a search for lower electronic states, 2 runs (84 to 92 atoms): 87 to 166 s each on 16 vCPUs (AMD EPYC).", "optB88-vdW single point on a slab, with a search for lower electronic states, 2 runs (84 to 92 atoms): 23 to 44 s each on 16 vCPUs (AMD EPYC).", "RPBE single point on a slab, with a search for lower electronic states, 2 runs (84 to 92 atoms): 21 to 22 s each on 16 vCPUs (AMD EPYC).", "rev-vdW-DF2 force constants of an adsorbate by finite differences in the DFT code, 2 runs (92 atoms): 370 to 642 s each on 16 vCPUs (AMD EPYC, Intel Xeon)."]}